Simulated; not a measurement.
{"formula": "Y2Ni2Rh5Zn", "space_group": "P4/mbm", "property": "relaxed structure and formation energy", "method": {"name": "r²SCAN", "program": "dft", "known_error": "On alloys and other crystals with few anions or none in our tests, it missed measured formation enthalpies by 0.05 eV per atom and volumes by 1.5% on average. Its competing phases and elements may have used any of our builds. Put on one zero, their energies agreed within 0.13 meV per atom in nine of ten, but about one magnetic run in fifty ended in another state."}, "notes": ["A learned potential took the relaxation's first steps, and DFT finished it. No distortion of lower symmetry was looked for, except any that an order of spins or orbitals brings, so the crystal may be unstable against one.", "The hull is built from a list of measured and predicted phases of these elements, in the same method. Most of those were relaxed by a learned potential and then loosely by DFT, which in a few left the potential's cell as it was.", "In our tests the cohesive energies of 22 transition metals missed by 0.4 eV per atom on average, and a compound carries its elements' errors in proportion.", "The states at the Fermi level are averaged over about 0.1 eV.", "A label such as Rh1 counts that element's sites, in the structure's order.", "The formation energy is relative to hcp Y (ferromagnetic in r²SCAN, unlike the real metal; the moments lower that metal by about 40 meV per Y atom), ferromagnetic fcc Ni, fcc Rh and hcp Zn.", "Our list of phases has no other structure of this formula, so none was compared."], "values": {"formation_energy_eV_per_atom": -0.468, "energy_above_hull_meV_per_atom": 84, "cohesive_energy_eV_per_atom": 5.09, "band_gap_eV": 0.0, "states_at_fermi_level_per_eV_per_atom": 0.76, "unenhanced_sommerfeld_coefficient_mJ_per_K2_per_mol_of_atoms": 1.79, "density_g_per_cm3": 9.33, "volume_Å3_per_atom": 15.57, "magnetic_order": "none", "dimensions_of_bonding": 3, "is_polar": false, "nearest_neighbours_Å": {"Ni–Rh": 2.47, "Y–Ni": 2.58, "Rh–Zn": 2.72}, "neighbours": {"Y": "3 Ni (1 at 2.58 and 2 at 2.75 Å), 10 Rh (2 at 2.94, 4 at 3.03 and 4 at 3.09 Å) and 2 Zn at 3.34 Å", "Ni": "6 Rh (2 at 2.47 and 4 at 2.51 Å) and 3 Y (1 at 2.58 and 2 at 2.75 Å)", "Rh1": "4 Ni at 2.47 Å, 4 Rh at 2.74 Å and 4 Y at 2.94 Å", "Rh2": "2 Ni at 2.51 Å, 2 Zn at 2.72 Å, 4 Rh (1 at 2.74, 2 at 2.76 and 1 at 2.93 Å) and 4 Y (2 at 3.03 and 2 at 3.09 Å)", "Zn": "8 Rh at 2.72 Å and 4 Y at 3.34 Å"}, "shortest_distances_of_other_pairs_Å": {"Ni–Ni": 3.16, "Ni–Zn": 3.59, "Y–Y": 3.8, "Zn–Zn": 3.8}, "lowest_mixture_of_other_formulas": [{"formula": "YRh2", "space_group": "Fd-3m", "share_of_atoms": 0.6, "formation_energy_eV_per_atom": -0.774, "structure_is_from": "the Materials Project"}, {"formula": "RhZn", "space_group": "Pm-3m", "share_of_atoms": 0.2, "formation_energy_eV_per_atom": -0.436, "structure_is_from": "the Materials Project"}, {"formula": "Ni", "share_of_atoms": 0.2}], "energy_above_that_mixture_meV_per_atom": 84}, "structure": {"cell": {"a": 9.057, "c": 3.796}, "sites": [["Y", "4g", 0.1751, 0.6751, 0], ["Ni", "4g", 0.3765, 0.8765, 0], ["Rh", "2c", 0, 0.5, 0.5], ["Rh", "8j", 0.0661, 0.2052, 0.5], ["Zn", "2a", 0, 0, 0]], "relaxed_in": "r²SCAN", "before_relaxation": {"source": "a calculated one from the Alexandria database", "space_group": "P4/mbm", "cell": {"a": 9.156, "c": 3.842}, "sites": [["Y", "4g", 0.1754, 0.6754, 0], ["Ni", "4g", 0.3773, 0.8773, 0], ["Rh", "2c", 0, 0.5, 0.5], ["Rh", "8j", 0.066, 0.2054, 0.5], ["Zn", "2a", 0, 0, 0]]}}, "notes_on_the_results": {"notes": ["No lower state came from starting with parallel or opposed spins."]}, "run_times": {"relaxation_and_ground_state": ["The learned potential PET-OMat, first guess at the structure, which DFT may not use (20 atoms): 8 s on 4 vCPUs (AMD EPYC).", "r²SCAN single point, 5 runs (20 atoms): from 12 s (108 k-points, light settings) to 24 s (108 k-points, spin-polarised, light settings) on 4 vCPUs (AMD EPYC), summing to 1.7 min.", "r²SCAN single point, 6 runs: from 10 s (20 atoms, 288 k-points) to 32 s (40 atoms, 54 k-points, spin-polarised, light settings) on 16 vCPUs, summing to 2.2 min.", "r²SCAN relaxation (20 atoms, 112 k-points, 7 steps): 17 s on 16 vCPUs (Intel Xeon).", "r²SCAN single point with band energies (20 atoms, 126 k-points, bands at 96 k-points): 18 s on 16 vCPUs (Intel Xeon).", "Together these used 52 vCPU-minutes."]}}